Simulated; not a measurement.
{"material": "amorphous SiO₂/largely crystalline HfO₂ with an oxide layer of 50% Ca and 50% La", "family": "dipole layers between amorphous silica and largely crystalline hafnia", "design": {"dopant": "Ca", "codopant": "La", "share": 50}, "added_cations_1e14_per_cm2": {"Ca": 3.63, "La": 3.63}, "method": "Learned potentials made this structure. NEP89 quenched the two films, and PET-MAD relaxed them, and then, with every mass set to 25 u, melted the middle of the stack at 5000 K, held it at 3200 K for 4.5 ps, cooled it to 1400 K in 9 ps and then to 100 K, and relaxed it. r²SCAN at 500 eV (PAW, Γ point, dipole correction) then relaxed it for up to 12 steps, towards 0.12 eV/Å. Atoms tagged 0 stayed where the potentials put them, and those tagged 2 moved as one body. The undoped stacks' and crystalline oxides' values were calculated beforehand in the DFT code, with the same PAW files. A threshold shift is the vacuum step of a blank, which is the same stack with a layer of HfO₂, less this stack's.", "check_against_measurements": "This method missed its check: for six elements, differences between mean shifts were 0.32 V off, where 0.25 was allowed and predicting no change gives 0.44. That supports a large change's direction, and not its size. The other quantities are unchecked. No measured shift was compared for Ca.", "limits": "There is no silicon channel, gate metal or fixed charge, and the layer was put at the interface by hand. The potentials have no explicit long-range electrostatics. PET-MAD's energies favour large dipoles more than r²SCAN's do, so it probably exaggerates differences between layers. The slab's free faces can set its gap. The melt's height is fixed by an assumed volume for each oxide, which the added thickness mostly repeats.", "note": "This is one small glass. Its step scatters from glass to glass by 0.6 to 1.2 V, depending on the layer, so only the mean of many is a prediction. A state's shares are as the DFT code divides it among the atoms, and another division would give other shares.", "zero_of_the_shifts": "The blank only adds HfO₂ to HfO₂, which should shift nothing, yet its vacuum step lies 0.26 ± 0.05 V from that of the stack with no layer, for an unknown cause. So the zero of these shifts is unsure by about that much, and those from the blank were mostly more negative than the measured ones.", "threshold_shift_of_all_cells_V": {"mean": -0.722, "standard_error": 0.076, "cells": 127, "mean_from_the_stack_with_no_layer": -0.454}, "r2SCAN": {"vacuum_step_hafnia_less_silica_eV": -1.521, "slab_gap_eV": 3.893, "highest_filled_state_shares": {"Si": 0.04, "O": 0.94, "Hf": 0.0, "Ca": 0.02, "La": 0.0}, "lowest_empty_state_shares": {"Si": 0.0, "O": 0.4, "Hf": 0.59, "Ca": 0.0, "La": 0.0}, "threshold_shift_V": -0.08, "largest_force_left_eV_per_angstrom": 0.093, "dopants": {"Ca": {"effective_coordination_number": 4.52, "oxygen_bond_angstrom": 2.283, "share_of_its_oxygens_on_Si": 0.71, "share_of_its_oxygens_on_Hf": 0.41}, "La": {"effective_coordination_number": 4.95, "oxygen_bond_angstrom": 2.389, "share_of_its_oxygens_on_Si": 0.58, "share_of_its_oxygens_on_Hf": 0.42}}, "Si_O_Si_bridges": 41, "oxygens_on_one_Si": 14, "O_O_bonds": 0}, "structure_from_the_learned_potentials": {"cell_angstrom": [10.5, 10.5, 29.0], "elements": "Si Si Si Si O Si O O O O O O O O Si O Si O O O O Si Si O Si O Si Si O Si O Si O O Si O O Si Si O Si O O O Si O Si O O O O O O O O Si O O O Si O O O O O O Si O O O Si O O O O Hf Hf Hf O O Hf O Hf O Hf O O Hf O O Hf Hf O O Hf Hf O O Hf Hf O O O O Hf O O Hf O Hf O O Hf O O O O O O O Hf O O O O Hf Hf O O O O O Hf Hf O O O O O O O O Hf Hf Ca La O Ca O O O O O La O O O La Ca Ca O La", "tags": "101101010100101010011001100100000010100100011100110111110010110101011110122222222111122111122121111111221112212121212212111211212211122212122222111111111111111111", "positions_angstrom": [[6.823, 1.418, 13.304], [0.029, 0.477, 6.253], [3.415, 5.326, 14.69], [2.25, 1.992, 10.127], [0.359, 4.674, 5.613], [7.011, 3.501, 11.097], [9.82, 3.483, 7.635], [7.485, 2.43, 12.202], [0.684, 6.24, 7.823], [10.172, 7.349, 10.263], [0.181, 1.954, 5.601], [3.672, 9.9, 7.905], [0.575, 4.971, 10.13], [10.15, 7.222, 5.624], [4.586, 3.81, 9.535], [7.643, 7.976, 5.702], [10.356, 6.054, 9.254], [6.54, 6.491, 7.5], [8.519, 3.264, 5.333], [3.718, 9.336, 12.533], [6.428, 2.212, 14.653], [5.299, 6.483, 8.512], [2.772, 0.63, 7.303], [3.158, 1.059, 11.15], [10.275, 8.862, 10.778], [7.267, 3.893, 7.555], [9.726, 9.904, 8.773], [5.679, 5.885, 12.773], [4.418, 3.445, 8.004], [9.18, 8.419, 6.129], [9.658, 9.838, 5.453], [4.358, 3.107, 6.434], [4.987, 6.878, 5.422], [2.139, 1.494, 8.531], [9.616, 4.312, 15.399], [1.559, 10.446, 6.461], [8.054, 0.462, 13.733], [0.732, 6.16, 6.193], [6.57, 6.749, 5.912], [5.352, 8.018, 8.972], [3.713, 6.039, 6.084], [9.44, 8.628, 7.748], [3.912, 6.239, 7.688], [0.936, 2.254, 10.99], [4.243, 9.14, 9.253], [4.886, 7.041, 11.933], [8.556, 4.02, 8.51], [9.779, 0.637, 7.697], [5.034, 10.146, 10.268], [5.466, 0.73, 12.673], [2.232, 6.563, 5.691], [8.172, 3.409, 9.97], [5.159, 5.34, 9.659], [2.235, 6.992, 12.323], [5.642, 2.951, 10.4], [3.451, 7.852, 11.757], [7.074, 5.351, 5.262], [8.817, 5.601, 8.833], [6.659, 4.906, 11.881], [9.993, 3.36, 6.024], [8.171, 4.169, 16.213], [2.016, 4.727, 14.11], [3.708, 4.437, 5.736], [0.656, 9.675, 9.593], [3.584, 1.677, 6.345], [9.82, 2.828, 14.686], [7.146, 3.866, 5.93], [4.525, 4.915, 13.478], [3.175, 8.33, 10.209], [8.889, 9.725, 10.179], [4.365, 0.124, 11.661], [5.812, 2.971, 5.7], [0.763, 2.766, 19.852], [0.727, 6.606, 23.686], [7.73, 6.606, 23.678], [4.23, 10.487, 22.208], [5.979, 2.652, 23.308], [7.73, 10.489, 22.209], [5.98, 4.122, 21.916], [9.482, 6.651, 21.723], [9.479, 2.651, 23.315], [7.826, 0.244, 20.053], [4.399, 9.655, 18.199], [2.38, 2.878, 17.854], [0.583, 9.445, 17.952], [5.981, 6.65, 21.723], [9.48, 4.123, 21.924], [4.18, 4.217, 18.187], [6.059, 0.355, 18.171], [4.293, 5.473, 20.008], [7.752, 9.46, 18.401], [7.73, 5.237, 22.205], [7.726, 3.799, 23.736], [4.046, 7.993, 19.349], [0.73, 5.239, 22.211], [7.756, 4.228, 18.376], [0.438, 4.423, 16.371], [9.373, 8.264, 18.056], [0.679, 4.224, 18.398], [2.42, 1.528, 19.529], [3.946, 4.413, 15.976], [4.168, 2.789, 19.659], [2.476, 1.403, 21.726], [2.478, 9.375, 21.924], [9.518, 1.594, 19.632], [0.692, 0.234, 19.999], [2.465, 10.497, 18.054], [0.728, 10.489, 22.211], [5.981, 1.4, 21.725], [5.967, 6.843, 19.516], [2.476, 6.654, 21.727], [7.7, 2.787, 19.844], [4.23, 5.238, 22.207], [7.675, 7.985, 19.869], [4.231, 6.604, 23.681], [6.077, 8.26, 17.926], [9.479, 9.374, 21.919], [4.23, 3.797, 23.734], [4.223, 0.282, 20.024], [5.98, 9.372, 21.919], [5.952, 1.744, 19.611], [6.018, 3.062, 17.871], [7.63, 5.498, 20.035], [0.729, 1.357, 23.686], [0.721, 5.528, 20.105], [9.481, 6.927, 19.599], [2.479, 2.651, 23.311], [9.453, 5.485, 18.27], [7.728, 9.048, 23.736], [0.726, 9.049, 23.736], [4.394, 9.555, 16.193], [2.454, 5.448, 18.153], [2.496, 6.726, 19.671], [2.478, 7.902, 23.312], [4.23, 9.046, 23.735], [0.73, 3.8, 23.738], [7.678, 9.69, 16.32], [7.73, 1.357, 23.685], [0.974, 7.983, 19.319], [4.229, 1.355, 23.68], [2.48, 4.124, 21.922], [9.479, 1.402, 21.729], [5.98, 7.9, 23.308], [9.478, 7.901, 23.309], [2.656, 9.739, 14.872], [10.374, 1.094, 12.779], [9.503, 0.323, 17.958], [1.824, 2.841, 15.498], [5.964, 5.539, 17.946], [3.123, 3.453, 10.174], [9.445, 2.926, 18.07], [6.454, 6.44, 14.069], [3.258, 6.901, 14.981], [6.155, 8.332, 15.498], [9.642, 5.614, 14.448], [0.988, 8.809, 16.117], [1.521, 1.01, 14.244], [8.266, 1.414, 16.015], [6.147, 4.299, 15.318], [1.831, 4.663, 11.735], [0.084, 9.147, 12.318], [0.832, 7.042, 14.349]]}, "structure_after_r2SCAN": {"cell_angstrom": [10.5, 10.5, 29.0], "elements": "Si Si Si Si O Si O O O O O O O O Si O Si O O O O Si Si O Si O Si Si O Si O Si O O Si O O Si Si O Si O O O Si O Si O O O O O O O O Si O O O Si O O O O O O Si O O O Si O O O O Hf Hf Hf O O Hf O Hf O Hf O O Hf O O Hf Hf O O Hf Hf O O Hf Hf O O O O Hf O O Hf O Hf O O Hf O O O O O O O Hf O O O O Hf Hf O O O O O Hf Hf O O O O O O O O Hf Hf Ca La O Ca O O O O O La O O O La Ca Ca O La", "tags": "101101010100101010011001100100000010100100011100110111110010110101011110122222222111122111122121111111221112212121212212111211212211122212122222111111111111111111", "positions_angstrom": [[6.634, 1.466, 13.22], [0.029, 0.477, 6.253], [3.705, 5.198, 14.476], [2.217, 1.989, 10.096], [0.359, 4.674, 5.613], [7.075, 3.438, 11.003], [9.82, 3.483, 7.635], [7.445, 2.346, 12.121], [0.684, 6.24, 7.823], [10.231, 7.278, 10.253], [0.181, 1.954, 5.601], [3.672, 9.9, 7.905], [0.55, 4.847, 10.004], [10.15, 7.222, 5.624], [4.578, 3.808, 9.533], [7.643, 7.976, 5.702], [10.365, 6.008, 9.222], [6.54, 6.491, 7.5], [8.519, 3.264, 5.333], [3.797, 9.254, 12.455], [6.434, 2.337, 14.55], [5.299, 6.483, 8.512], [2.772, 0.63, 7.303], [2.981, 0.904, 11.064], [10.284, 8.791, 10.742], [7.267, 3.893, 7.555], [9.726, 9.904, 8.773], [5.94, 5.92, 12.547], [4.418, 3.445, 8.004], [9.18, 8.419, 6.129], [9.658, 9.838, 5.453], [4.358, 3.107, 6.434], [4.987, 6.878, 5.422], [2.139, 1.494, 8.531], [9.923, 3.946, 15.033], [1.559, 10.446, 6.461], [7.588, 0.227, 13.634], [0.732, 6.16, 6.193], [6.57, 6.749, 5.912], [5.396, 8.034, 8.943], [3.713, 6.039, 6.084], [9.44, 8.628, 7.748], [3.912, 6.239, 7.688], [0.909, 2.285, 10.958], [4.28, 9.146, 9.222], [5.054, 7.078, 11.801], [8.556, 4.02, 8.51], [9.779, 0.637, 7.697], [5.037, 10.18, 10.244], [5.193, 0.935, 12.633], [2.232, 6.563, 5.691], [8.248, 3.291, 9.912], [5.115, 5.348, 9.662], [2.369, 6.883, 12.204], [5.676, 2.948, 10.331], [3.56, 7.776, 11.654], [7.074, 5.351, 5.262], [8.817, 5.601, 8.833], [6.875, 4.927, 11.642], [9.993, 3.36, 6.024], [8.514, 4.039, 15.9], [2.397, 4.478, 13.875], [3.708, 4.437, 5.736], [0.656, 9.66, 9.59], [3.584, 1.677, 6.345], [9.842, 2.421, 14.421], [7.146, 3.866, 5.93], [4.89, 4.933, 13.328], [3.216, 8.305, 10.144], [8.893, 9.656, 10.172], [4.27, 0.121, 11.599], [5.812, 2.971, 5.7], [1.142, 2.497, 19.439], [1.099, 6.354, 23.288], [8.102, 6.353, 23.281], [4.602, 10.235, 21.81], [6.351, 2.399, 22.911], [8.102, 10.236, 21.812], [6.352, 3.87, 21.518], [9.854, 6.398, 21.325], [9.851, 2.399, 22.917], [8.161, -0.005, 19.672], [4.831, 9.414, 17.757], [2.802, 2.627, 17.501], [0.921, 9.256, 17.668], [6.353, 6.397, 21.325], [9.852, 3.87, 21.526], [4.55, 3.985, 17.86], [6.489, 0.174, 17.715], [4.656, 5.237, 19.615], [8.125, 9.191, 18.016], [8.102, 4.984, 21.808], [8.098, 3.547, 23.338], [4.389, 7.739, 18.902], [1.102, 4.986, 21.813], [8.142, 4.022, 18.057], [0.77, 4.012, 15.972], [9.759, 8.032, 17.711], [1.043, 3.959, 18.013], [2.821, 1.263, 19.125], [4.303, 4.281, 15.726], [4.554, 2.532, 19.306], [2.848, 1.15, 21.328], [2.85, 9.123, 21.527], [9.872, 1.362, 19.256], [1.077, -0.024, 19.61], [2.845, 10.246, 17.638], [1.1, 10.237, 21.813], [6.353, 1.147, 21.328], [6.321, 6.643, 19.103], [2.848, 6.401, 21.33], [8.078, 2.552, 19.518], [4.602, 4.985, 21.809], [8.046, 7.729, 19.49], [4.603, 6.352, 23.283], [6.442, 8.071, 17.565], [9.851, 9.121, 21.522], [4.602, 3.544, 23.336], [4.636, 0.018, 19.595], [6.352, 9.119, 21.521], [6.345, 1.494, 19.238], [6.44, 2.819, 17.538], [8.026, 5.273, 19.662], [1.101, 1.104, 23.288], [1.084, 5.265, 19.719], [9.867, 6.679, 19.222], [2.851, 2.398, 22.913], [9.86, 5.268, 17.863], [8.1, 8.795, 23.338], [1.098, 8.796, 23.339], [4.834, 9.484, 15.767], [2.791, 5.189, 17.779], [2.855, 6.488, 19.277], [2.85, 7.649, 22.915], [4.602, 8.794, 23.337], [1.102, 3.547, 23.341], [8.166, 9.484, 15.957], [8.102, 1.104, 23.287], [1.334, 7.742, 18.979], [4.601, 1.102, 23.282], [2.852, 3.871, 21.524], [9.851, 1.15, 21.331], [6.352, 7.647, 22.911], [9.85, 7.648, 22.911], [2.935, 9.587, 14.723], [10.63, 0.927, 12.707], [9.844, 0.11, 17.621], [2.446, 2.631, 15.218], [6.35, 5.302, 17.576], [3.142, 3.401, 10.21], [9.764, 2.706, 17.722], [6.828, 6.525, 13.745], [3.398, 6.734, 14.813], [6.643, 8.707, 14.619], [10.05, 5.136, 13.95], [1.265, 8.608, 15.825], [1.867, 0.871, 14.013], [8.187, 1.333, 15.887], [6.523, 4.539, 15.131], [1.652, 4.542, 11.703], [0.1, 9.028, 12.287], [1.041, 6.844, 14.24]]}, "run_times": ["melt and quench of 2 cells with the learned potential PET-MAD, 64 runs (162 atoms): 2,109 to 5,651 s each on 4 vCPUs (AMD EPYC, Intel Xeon).", "r²SCAN relaxation, 128 runs (162 atoms): 99 to 1,797 s each on 16 vCPUs (AMD EPYC, Intel Xeon).", "HSE06 single point, 4 runs (162 atoms): 420 to 709 s each on 16 vCPUs (AMD EPYC)."]}